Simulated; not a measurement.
{"formula": "SrLaInO4", "space_group": "Pca2_1", "property": "infrared spectrum", "method": {"name": "r²SCAN, from the harmonic vibrations at Γ and the Born charges", "program": "dft", "known_error": "In our tests of r²SCAN on 200 measured infrared and Raman lines of 41 crystals, half of the frequencies were within 1.6% and nine in ten within 7%, soft ones worst, but no intensity was compared with a measurement."}, "notes": ["By symmetry, the optical modes are 21A2, seen in Raman spectra alone; and 20A1 + 20B1 + 20B2, seen in both Raman and infrared spectra.", "Only a few kinds of bond are examined in naming a mode's motion, so it may also stretch others.", "The lines are at their harmonic, transverse frequencies. Stability away from Γ wasn't calculated. Intensities are areas, averaged over directions and for a mole of the formula as it's written. A relative one has the largest as 100, and is null where symmetry forbids the line. Brackets give the direction of the field that is absorbed. Only the main shares of the kinetic energy are given.", "The remaining notes are on the crystal's structure and ground state.", "The gap in r²SCAN is typically 20 to 30% too narrow, by our tests."], "structure": {"cell": {"a": 12.557, "b": 5.945, "c": 5.86}, "sites": [["Sr", "4a", 0.1477, 0.2067, 0], ["La", "4a", 0.146, 0.6932, 0.4808], ["In", "4a", 0.0005, 0.2461, 0.4895], ["O", "4a", 0.0281, 0.46, 0.7804], ["O", "4a", 0.0324, 0.9511, 0.69], ["O", "4a", 0.1696, 0.3008, 0.4138], ["O", "4a", 0.1744, 0.7756, 0.0823]], "relaxed_in": "r²SCAN", "starting_structure": "a calculated one from the Materials Project"}, "values": {"infrared_active_lines": 60, "strongest_line_cm-1": 310, "its_intensity_km_per_mol": 686, "total_intensity_km_per_mol": 5349, "highest_polar_longitudinal_frequency_cm-1": 624, "lines": [{"frequency_cm-1": 64, "symmetry": "B1 (∥ a)", "relative_intensity": 0, "raman_active": true, "kinetic_energy": "In 37%, La 33%, Sr 15%"}, {"frequency_cm-1": 70, "symmetry": "A2", "relative_intensity": null, "raman_active": true, "kinetic_energy": "In 41%, La 24%, Sr 19%"}, {"frequency_cm-1": 79, "symmetry": "B2 (∥ b)", "relative_intensity": 0, "raman_active": true, "kinetic_energy": "La 83%"}, {"frequency_cm-1": 79, "symmetry": "A1 (∥ c)", "relative_intensity": 0, "raman_active": true, "kinetic_energy": "La 47%, Sr 46%"}, {"frequency_cm-1": 84, "symmetry": "A2", "relative_intensity": null, "raman_active": true, "kinetic_energy": "La 51%, Sr 30%"}, {"frequency_cm-1": 94, "symmetry": "B2 (∥ b)", "relative_intensity": 4, "raman_active": true, "kinetic_energy": "Sr 79%"}, {"frequency_cm-1": 104, "symmetry": "A1 (∥ c)", "relative_intensity": 5, "raman_active": true, "kinetic_energy": "La 50%, Sr 34%"}, {"frequency_cm-1": 106, "symmetry": "A2", "relative_intensity": null, "raman_active": true, "kinetic_energy": "Sr 54%, La 38%"}, {"frequency_cm-1": 112, "symmetry": "B1 (∥ a)", "relative_intensity": 0, "raman_active": true, "kinetic_energy": "La 55%, Sr 40%"}, {"frequency_cm-1": 113, "symmetry": "A1 (∥ c)", "relative_intensity": 0, "raman_active": true, "kinetic_energy": "La 44%, Sr 31%"}, {"frequency_cm-1": 118, "symmetry": "A2", "relative_intensity": null, "raman_active": true, "kinetic_energy": "La 54%, Sr 24%, In 18%"}, {"frequency_cm-1": 123, "symmetry": "A1 (∥ c)", "relative_intensity": 4, "raman_active": true, "kinetic_energy": "Sr 37%, La 30%, In 26%"}, {"frequency_cm-1": 125, "symmetry": "B1 (∥ a)", "relative_intensity": 0, "raman_active": true, "kinetic_energy": "Sr 40%, La 33%, In 23%"}, {"frequency_cm-1": 127, "symmetry": "B2 (∥ b)", "relative_intensity": 0, "raman_active": true, "kinetic_energy": "In 66%, O 15%"}, {"frequency_cm-1": 132, "symmetry": "B1 (∥ a)", "relative_intensity": 0, "raman_active": true, "kinetic_energy": "Sr 64%, La 32%"}, {"frequency_cm-1": 136, "symmetry": "B2 (∥ b)", "relative_intensity": 10, "raman_active": true, "kinetic_energy": "Sr 37%, In 35%, La 21%"}, {"frequency_cm-1": 137, "symmetry": "A2", "relative_intensity": null, "raman_active": true, "kinetic_energy": "Sr 35%, La 31%, In 17%"}, {"frequency_cm-1": 145, "symmetry": "B1 (∥ a)", "relative_intensity": 3, "raman_active": true, "kinetic_energy": "In 51%, La 32%"}, {"frequency_cm-1": 147, "symmetry": "A1 (∥ c)", "relative_intensity": 11, "raman_active": true, "kinetic_energy": "In 48%, Sr 37%"}, {"frequency_cm-1": 148, "symmetry": "B1 (∥ a)", "relative_intensity": 9, "raman_active": true, "kinetic_energy": "La 45%, Sr 28%, O 15%"}, {"frequency_cm-1": 148, "symmetry": "B2 (∥ b)", "relative_intensity": 0, "raman_active": true, "kinetic_energy": "La 58%, Sr 33%"}, {"frequency_cm-1": 150, "symmetry": "A2", "relative_intensity": null, "raman_active": true, "kinetic_energy": "In 34%, La 28%, Sr 26%"}, {"frequency_cm-1": 158, "symmetry": "A2", "relative_intensity": null, "raman_active": true, "kinetic_energy": "Sr 58%, La 30%"}, {"frequency_cm-1": 165, "symmetry": "B2 (∥ b)", "relative_intensity": 3, "raman_active": true, "kinetic_energy": "La 55%, In 27%"}, {"frequency_cm-1": 169, "symmetry": "A1 (∥ c)", "relative_intensity": 1, "raman_active": true, "kinetic_energy": "In 70%, La 20%"}, {"frequency_cm-1": 171, "symmetry": "A2", "relative_intensity": null, "raman_active": true, "kinetic_energy": "In 56%, Sr 21%"}, {"frequency_cm-1": 173, "symmetry": "B2 (∥ b)", "relative_intensity": 7, "raman_active": true, "kinetic_energy": "Sr 81%"}, {"frequency_cm-1": 173, "symmetry": "B1 (∥ a)", "relative_intensity": 20, "raman_active": true, "kinetic_energy": "Sr 56%, O 18%, In 18%"}, {"frequency_cm-1": 177, "symmetry": "A1 (∥ c)", "relative_intensity": 0, "raman_active": true, "kinetic_energy": "Sr 39%, O 34%, La 20%"}, {"frequency_cm-1": 186, "symmetry": "A1 (∥ c)", "relative_intensity": 0, "raman_active": true, "kinetic_energy": "O 77%"}, {"frequency_cm-1": 190, "symmetry": "A2", "relative_intensity": null, "raman_active": true, "kinetic_energy": "O 70%, Sr 18%"}, {"frequency_cm-1": 207, "symmetry": "B1 (∥ a)", "relative_intensity": 10, "raman_active": true, "kinetic_energy": "O 80%"}, {"frequency_cm-1": 210, "symmetry": "B2 (∥ b)", "relative_intensity": 21, "raman_active": true, "kinetic_energy": "O 71%, In 17%"}, {"frequency_cm-1": 212, "symmetry": "A2", "relative_intensity": null, "raman_active": true, "kinetic_energy": "O 62%, In 26%"}, {"frequency_cm-1": 213, "symmetry": "A1 (∥ c)", "relative_intensity": 16, "raman_active": true, "kinetic_energy": "O 60%, In 31%"}, {"frequency_cm-1": 227, "symmetry": "B1 (∥ a)", "relative_intensity": 37, "raman_active": true, "kinetic_energy": "In 45%, O 41%"}, {"frequency_cm-1": 229, "symmetry": "B2 (∥ b)", "relative_intensity": 2, "raman_active": true, "kinetic_energy": "O 56%, In 31%"}, {"frequency_cm-1": 229, "symmetry": "A1 (∥ c)", "relative_intensity": 35, "raman_active": true, "kinetic_energy": "O 85%"}, {"frequency_cm-1": 235, "symmetry": "A2", "relative_intensity": null, "raman_active": true, "kinetic_energy": "O 73%, In 22%"}, {"frequency_cm-1": 244, "symmetry": "B2 (∥ b)", "relative_intensity": 44, "raman_active": true, "kinetic_energy": "O 69%, In 23%"}, {"frequency_cm-1": 248, "symmetry": "B1 (∥ a)", "relative_intensity": 43, "raman_active": true, "kinetic_energy": "O 58%, In 34%"}, {"frequency_cm-1": 252, "symmetry": "A1 (∥ c)", "relative_intensity": 26, "raman_active": true, "kinetic_energy": "O 52%, In 23%"}, {"frequency_cm-1": 257, "symmetry": "B2 (∥ b)", "relative_intensity": 26, "raman_active": true, "kinetic_energy": "O 90%"}, {"frequency_cm-1": 261, "symmetry": "B1 (∥ a)", "relative_intensity": 5, "raman_active": true, "kinetic_energy": "O 84%"}, {"frequency_cm-1": 262, "symmetry": "A2", "relative_intensity": null, "raman_active": true, "kinetic_energy": "O 66%, In 25%"}, {"frequency_cm-1": 269, "symmetry": "A1 (∥ c)", "relative_intensity": 50, "raman_active": true, "kinetic_energy": "O 86%"}, {"frequency_cm-1": 270, "symmetry": "B2 (∥ b)", "relative_intensity": 44, "raman_active": true, "kinetic_energy": "O 86%"}, {"frequency_cm-1": 270, "symmetry": "A1 (∥ c)", "relative_intensity": 0, "raman_active": true, "kinetic_energy": "O 82%"}, {"frequency_cm-1": 276, "symmetry": "A2", "relative_intensity": null, "raman_active": true, "kinetic_energy": "O 90%"}, {"frequency_cm-1": 279, "symmetry": "B1 (∥ a)", "relative_intensity": 0, "raman_active": true, "kinetic_energy": "O 97%"}, {"frequency_cm-1": 289, "symmetry": "A2", "relative_intensity": null, "raman_active": true, "kinetic_energy": "O 90%"}, {"frequency_cm-1": 299, "symmetry": "B2 (∥ b)", "relative_intensity": 43, "raman_active": true, "kinetic_energy": "O 86%"}, {"frequency_cm-1": 303, "symmetry": "A1 (∥ c)", "relative_intensity": 69, "raman_active": true, "kinetic_energy": "O 77%, In 19%"}, {"frequency_cm-1": 309, "symmetry": "A2", "relative_intensity": null, "raman_active": true, "kinetic_energy": "O 88%"}, {"frequency_cm-1": 310, "symmetry": "B1 (∥ a)", "relative_intensity": 100, "raman_active": true, "kinetic_energy": "O 86%"}, {"frequency_cm-1": 326, "symmetry": "A1 (∥ c)", "relative_intensity": 3, "raman_active": true, "kinetic_energy": "O 97%"}, {"frequency_cm-1": 339, "symmetry": "B1 (∥ a)", "relative_intensity": 3, "raman_active": true, "kinetic_energy": "O 91%"}, {"frequency_cm-1": 341, "symmetry": "B2 (∥ b)", "relative_intensity": 2, "raman_active": true, "kinetic_energy": "O 97%"}, {"frequency_cm-1": 349, "symmetry": "B1 (∥ a)", "relative_intensity": 0, "raman_active": true, "kinetic_energy": "O 99%"}, {"frequency_cm-1": 349, "symmetry": "A2", "relative_intensity": null, "raman_active": true, "kinetic_energy": "O 99%"}, {"frequency_cm-1": 354, "symmetry": "A1 (∥ c)", "relative_intensity": 0, "raman_active": true, "kinetic_energy": "O 94%"}, {"frequency_cm-1": 366, "symmetry": "B1 (∥ a)", "relative_intensity": 7, "raman_active": true, "kinetic_energy": "O 95%", "motion": "stretches In–O"}, {"frequency_cm-1": 371, "symmetry": "B2 (∥ b)", "relative_intensity": 5, "raman_active": true, "kinetic_energy": "O 99%"}, {"frequency_cm-1": 385, "symmetry": "A2", "relative_intensity": null, "raman_active": true, "kinetic_energy": "O 97%"}, {"frequency_cm-1": 414, "symmetry": "B2 (∥ b)", "relative_intensity": 2, "raman_active": true, "kinetic_energy": "O 96%"}, {"frequency_cm-1": 421, "symmetry": "A1 (∥ c)", "relative_intensity": 0, "raman_active": true, "kinetic_energy": "O 100%", "motion": "stretches In–O"}, {"frequency_cm-1": 421, "symmetry": "A2", "relative_intensity": null, "raman_active": true, "kinetic_energy": "O 100%", "motion": "stretches In–O"}, {"frequency_cm-1": 429, "symmetry": "A2", "relative_intensity": null, "raman_active": true, "kinetic_energy": "O 98%", "motion": "stretches In–O"}, {"frequency_cm-1": 436, "symmetry": "A1 (∥ c)", "relative_intensity": 3, "raman_active": true, "kinetic_energy": "O 99%", "motion": "stretches In–O"}, {"frequency_cm-1": 448, "symmetry": "B1 (∥ a)", "relative_intensity": 15, "raman_active": true, "kinetic_energy": "O 99%"}, {"frequency_cm-1": 459, "symmetry": "B2 (∥ b)", "relative_intensity": 6, "raman_active": true, "kinetic_energy": "O 99%"}, {"frequency_cm-1": 472, "symmetry": "A1 (∥ c)", "relative_intensity": 0, "raman_active": true, "kinetic_energy": "O 98%", "motion": "stretches In–O"}, {"frequency_cm-1": 488, "symmetry": "B1 (∥ a)", "relative_intensity": 15, "raman_active": true, "kinetic_energy": "O 99%"}, {"frequency_cm-1": 489, "symmetry": "B2 (∥ b)", "relative_intensity": 1, "raman_active": true, "kinetic_energy": "O 89%", "motion": "stretches In–O"}, {"frequency_cm-1": 537, "symmetry": "B2 (∥ b)", "relative_intensity": 34, "raman_active": true, "kinetic_energy": "O 95%", "motion": "stretches In–O"}, {"frequency_cm-1": 538, "symmetry": "B1 (∥ a)", "relative_intensity": 0, "raman_active": true, "kinetic_energy": "O 95%", "motion": "stretches In–O"}, {"frequency_cm-1": 549, "symmetry": "A2", "relative_intensity": null, "raman_active": true, "kinetic_energy": "O 95%", "motion": "stretches In–O"}, {"frequency_cm-1": 550, "symmetry": "A1 (∥ c)", "relative_intensity": 30, "raman_active": true, "kinetic_energy": "O 95%", "motion": "stretches In–O"}, {"frequency_cm-1": 562, "symmetry": "A2", "relative_intensity": null, "raman_active": true, "kinetic_energy": "O 93%", "motion": "stretches In–O"}, {"frequency_cm-1": 623, "symmetry": "B1 (∥ a)", "relative_intensity": 0, "raman_active": true, "kinetic_energy": "O 100%", "motion": "stretches In–O"}, {"frequency_cm-1": 624, "symmetry": "B2 (∥ b)", "relative_intensity": 0, "raman_active": true, "kinetic_energy": "O 100%", "motion": "stretches In–O"}]}, "ground_state": {"method": "r²SCAN", "program": "dft", "energy_above_hull_meV_per_atom": 35, "magnetic_order": "none"}, "notes_on_the_results": {"notes": ["The Born charges, as means over directions and each element's atoms, are 2.45 for Sr, 4.04 for La, 3.28 for In and −2.44 for O. A line's dipole needn't follow from the mean Born charges, since their principal values run from −3.36 to −1.75 for O."]}, "run_times": {"this_property": ["r²SCAN DFPT Γ-point phonons, permittivity and Born charges with their ground state (28 atoms, 24 k-points, further k-points of its own for the field's response): 7.1 min on 4 vCPUs (Intel Xeon 6975P-C)."]}}